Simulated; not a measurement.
{"formula": "LaBiMn2O6", "space_group": "Pmc2_1", "property": "electric field gradients and quadrupole couplings", "method": {"name": "r²SCAN+U (U = 1.7 eV on Mn)", "program": "dft", "known_error": "In our tests on 74 crystals, none a known magnet or with a U, 83 quadrupole couplings lay typically 10% from the measured ones, but small ones can be far off, and in four salts with nearly degenerate d orbitals Fe's Mössbauer splittings were mostly 1.6 to 3 times too large."}, "notes": ["The gradients are for atoms at rest. Vzz is the tensor's principal value of largest size. A coupling is the size of eQVzz/h, for the isotope's tabulated quadrupole moment Q (Stone, IAEA, INDC(NDS)-0833, 2021, and for Bi arXiv:2503.19488). A site's number counts its element's sites in the structure's order. The gradients are calculated with harder PAW data than usual, which can change the gradients at elements other than Bi by about a tenth.", "Spin–orbit coupling is left out, which can move the gradients at and beside Bi. In our tests it moved some heavy elements' by next to nothing, and Bi's in Bi₂Se₃ by over half.", "The gradients are those of the magnetic state, whose order, uneven filling of the orbitals or slight distortion can give a site a gradient or an asymmetry that the structure's symmetry forbids. Where it makes a site's atoms differ, the largest is given. An NQR line leaves out the hyperfine field of that order, which would split it.", "The remaining notes are on the crystal's structure and ground state.", "In our tests on oxides, the gap in r²SCAN with a U missed measured ones by 0.5 eV on average, and was about as often too wide as too narrow.", "r²SCAN+U can choose the wrong magnetic order, or give one to a crystal that really has none."], "caution": "Some of these results are doubtful; see the notes after them.", "structure": {"cell": {"a": 7.655, "b": 5.497, "c": 5.834}, "sites": [["La", "2a", 0, 0.2396, 0], ["Bi", "2b", 0.5, 0.2589, 0.1255], ["Mn", "4c", 0.2519, 0.249, 0.5573], ["O", "2a", 0, 0.3286, 0.5736], ["O", "2b", 0.5, 0.1553, 0.5265], ["O", "4c", 0.2095, 0.0315, 0.2444], ["O", "4c", 0.2937, 0.4675, 0.8707]], "relaxed_in": "r²SCAN+U (U = 1.7 eV on Mn)", "starting_structure": "a calculated one from the Alexandria database"}, "values": {"sites": {"La": {"Vzz_1e21_V_per_m2": 10.9, "asymmetry": 0.87, "isotope": "139La", "quadrupole_coupling_size_MHz": 54.1, "highest_NQR_line_MHz": 10.6}, "Bi": {"Vzz_1e21_V_per_m2": -11.9, "asymmetry": 0.2, "Vzz_axis": "at 54° to its shortest bond (to O)", "isotope": "209Bi", "quadrupole_coupling_size_MHz": 121, "highest_NQR_line_MHz": 20.1}, "Mn": {"Vzz_1e21_V_per_m2": -1.1, "asymmetry": 0.27, "isotope": "55Mn", "quadrupole_coupling_size_MHz": 8.81, "highest_NQR_line_MHz": 2.61}, "O1": {"Vzz_1e21_V_per_m2": 6.31, "asymmetry": 0.24, "isotope": "17O", "quadrupole_coupling_size_MHz": 3.91, "highest_NQR_line_MHz": 1.16}, "O2": {"Vzz_1e21_V_per_m2": 3.25, "asymmetry": 0.71, "isotope": "17O", "quadrupole_coupling_size_MHz": 2.01, "highest_NQR_line_MHz": 0.559}, "O3": {"Vzz_1e21_V_per_m2": 5.33, "asymmetry": 0.77, "isotope": "17O", "quadrupole_coupling_size_MHz": 3.3, "highest_NQR_line_MHz": 0.905}, "O4": {"Vzz_1e21_V_per_m2": 3.96, "asymmetry": 0.6, "isotope": "17O", "quadrupole_coupling_size_MHz": 2.45, "highest_NQR_line_MHz": 0.692}}}, "ground_state": {"method": "r²SCAN+U", "program": "dft", "energy_above_hull_meV_per_atom": 21, "magnetic_order": "ferromagnetic"}, "notes_on_the_results": {"notes": ["By Löwdin's projections, Bi's p orbital along the axis of Vzz holds 0.55 electrons, and the two across it 0.52 each on average. These counts move charge from anions to cations, so they compare only between sites with like neighbours, and to about 0.03 electron. In our tests an imbalance of under 0.2 electron followed the gradient poorly.", "Where the asymmetry is near 1, Vzz's sign and axis say little.", "The remaining notes are on the crystal's structure and ground state.", "The gap depends on the magnetic order: on the k-points of the final runs in r²SCAN+U, an order with opposed spins at +9.6 meV per Mn has a gap about 1.1 eV wider than the given order's.", "The electrons with a U may settle in several states, and this is the lowest that a search found in this cell."]}, "run_times": {"this_property": ["r²SCAN+U single point with electric field gradients (20 atoms, 160 k-points, spin-polarised, 800 eV cutoff): 98 s on 16 vCPUs (AMD EPYC).", "r²SCAN+U single point (20 atoms, 160 k-points, spin-polarised): 45 s on 16 vCPUs (AMD EPYC).", "Together these used 38 vCPU-minutes."]}}